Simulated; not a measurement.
{"compound": "Zr(thd)3(NO3)", "formula": "C33H57NO9Zr", "g_per_mol": 703.0, "ligands_with_charges_guessed_from_their_bond_lengths": {"thd": "CC(C)(C)C(=O)C=C([O-])C(C)(C)C, bound by 2 O in the start", "NO3": "O=[N+]([O-])[O-], bound by 2 O in the start"}, "crystal": "This packing is hypothetical. The start is the measured structure of Hf(thd)3(NO3) (at 293 K, Urs et al., 2003, doi:10.1107/S160053680202202X; COD 2201842), with its Hf replaced by Zr. A real crystal of the compound, if there is one, may pack or join in another way, which would probably make it less volatile. Some of its sites were disordered, and only one of each was kept. As it's used here, it's in P-1 and is made of molecules, with 2 C33H57NO9Zr in a primitive cell.", "method": "Plane-wave PAW DFT in VASP 6.6.1, at 520 eV, without spin–orbit coupling. rev-vdW-DF2 relaxed the crystal, with its cell and in its starting symmetry unless a mode at Γ proved clearly unstable, and the free molecule. r²SCAN-D4, r²SCAN+rVV10 and, in all but the dearest crystals, PBE0-D4 are single points on those structures. The compound is taken to stay this crystal and to evaporate whole: melting, other crystal forms, the loss of a ligand and decomposition weren't calculated, so a value doesn't show that it can be sublimed. Each molecule is in a cube that keeps it over 9 Å from its images, with a dipole correction. The crystal's k-mesh is 2×2×1 for its energies, in a primitive cell of 10.0×10.6×18.5 Å, and repeats over at least 10.5 Å for its relaxation. PBE0's exact exchange is cut off at 7 Å in both phases. No larger or smaller molecule was tried in the vapour. Its vibrations weren't calculated, so it has no vapour pressure, and the crystal's stability is untested.", "known_errors": ["In a check against measurements, rev-vdW-DF2 met our marks for enthalpies and temperatures, but missed our mark for changes between like compounds. They're mostly halides, carbonyls, cyclopentadienyls and β-diketonates, with no amide or alkoxide. Some vibrations, single points and gases' shapes were redone after its first scores.", "On 69 measured crystals the enthalpy's mean error was 13% in rev-vdW-DF2, 13% in r²SCAN-D4, 19% in r²SCAN+rVV10 and 11% in PBE0-D4, with biases of +8%, +3%, +17% and +3%. Part of that is the measurements', as two of one compound differ by 13% on average, in the 39 that have several. In rev-vdW-DF2 the change between 92 like pairs was off by 14 kJ/mol (81% of its mean size), with the right sign in 40 of the 53 changes of 10 kJ/mol or more.", "On 29, the kelvins at which a measured pressure is reached were off by 8%, 12%, 8% and 12%, in that order of methods, and the pressures by a mean 1.0, 1.6, 1.0 and 1.7 powers of ten. For the 16 metal-organics, hypothetical packings included, log10 of the calculated pressure over the measured one averaged +1.2, +1.9, +0.1 and +2.4, and 9 M(acac)3's entropies of sublimation were 12 to 20% too high, which r²SCAN+rVV10's high enthalpies offset.", "Hypothetical packings were off by 24% in 25 enthalpies and 15% in 6 temperatures, in rev-vdW-DF2. The worst temperature, ZrBr4's, was off by -44%.", "A second DFT program, our DFT code, repeated 44 early crystals' static energies on the same structures. It differed by a mean 1.5% in r²SCAN+rVV10, but was always lower in rev-vdW-DF2: by 4 to 7% for compounds with carbon, and by up to 18% for halides.", "In small crystals, 680 eV (six tested) or finer grids (five) moved the static energies by 0.6% at most. Another 3 Å on the least vacuum and the mesh's least repeat (eleven) moved them by up to 0.3%, or 2% in SbI3. A larger cell for the vibrations moved six crystals' entropies by up to 1.6%, and their lowest optical modes by up to 7%, but in 39 whose first cell had forces of over 0.04 eV/Å it moved the entropy by up to 6%, and in 17 of those a low mode by 10 to 58%. ", "For a random 30 early molecules of over 35 atoms, a longer search of the gas's shapes, from another seed, gained at most 0.6 kJ/mol (0.3% of the static energy). "], "spin": {"net_unpaired_electrons": "0", "about": "No other spin of the crystal's own molecule was calculated."}, "sublimation": [{"change": "Zr(thd)3(NO3), crystal → Zr(thd)3(NO3), gas", "static_energy_kJ_per_mol": {"rev-vdW-DF2": 171.4, "r²SCAN-D4": 146.6, "r²SCAN+rVV10": 176.4, "PBE0-D4": 139.3, "range": "37.1 kJ/mol, 23% of their mean size"}, "enthalpy_at_298_K_kJ_per_mol_guessed_as_2RT_less": {"rev-vdW-DF2": 166.4, "r²SCAN-D4": 141.6, "r²SCAN+rVV10": 171.5, "PBE0-D4": 134.4, "range": "37.1 kJ/mol, 24% of their mean size"}}], "parts_of_the_first_static_energy_kJ_per_mol": {"parting_the_rigid_molecules_in_rev-vdW-DF2": 185.5, "their_relaxing_in_the_gas_in_rev-vdW-DF2": -14.2, "the_D4_term_of_r²SCAN-D4": 108.9, "the_D4_term_of_PBE0-D4": 167.3}, "in_rev-vdW-DF2": {"mean_bonds_Å": {"relaxed_crystal": {"Zr–O": 2.204}, "gas": {"Zr–O": 2.202}}, "crystal": {"density_g_per_cm3": 1.243, "short_contacts_between_molecules_Å": {"O···H": 2.47, "C···H": 2.81, "C···C": 3.38, "Zr···C": 4.31}, "space_group": "P-1", "hall_symbol": "-P 1", "cell_Å_and_degrees": [9.972, 10.609, 18.527, 81.663, 75.575, 86.601], "fractional_sites": "Zr 0.9810 0.5893 0.7612; O 0.7905 0.2784 0.7410; O 0.8365 0.6956 0.8383; O 0.0910 0.7543 0.7600; O 0.9323 0.4679 0.8682; O 0.1784 0.5171 0.7770; O 0.8704 0.7213 0.6920; O 0.1023 0.5890 0.6472; O 0.9834 0.3792 0.7315; O 0.7864 0.4825 0.7559; N 0.8510 0.3752 0.7426; C 0.9228 0.9050 0.8105; C 0.1335 0.3401 0.8721; C 0.9955 0.7276 0.5650; C 0.8199 0.8150 0.8444; C 0.0550 0.8706 0.7702; C 0.9925 0.3701 0.8979; C 0.2225 0.4196 0.8151; C 0.8846 0.7640 0.6220; C 0.0991 0.6397 0.5802; C 0.6649 0.9924 0.9039; C 0.6544 0.7665 0.9684; C 0.5685 0.8234 0.8512; C 0.2364 0.9385 0.6553; C 0.2792 0.9394 0.7831; C 0.1185 0.1046 0.7346; C 0.7512 0.2973 0.9575; C 0.9033 0.3551 0.0368; C 0.9515 0.1535 0.9782; C 0.4460 0.4562 0.7167; C 0.4286 0.4794 0.8518; C 0.4261 0.2614 0.8124; C 0.6307 0.7903 0.6367; C 0.7871 0.9034 0.5209; C 0.7727 0.9747 0.6452; C 0.2405 0.4537 0.5323; C 0.3493 0.6656 0.5231; C 0.1948 0.6361 0.4387; C 0.6781 0.8521 0.8919; C 0.1703 0.9658 0.7362; C 0.9005 0.2926 0.9669; C 0.3802 0.4017 0.7987; C 0.7700 0.8579 0.6049; C 0.2190 0.5992 0.5177; H 0.9002 0.0047 0.8172; H 0.1777 0.2573 0.9005; H 0.9998 0.7665 0.5070; H 0.5594 0.0124 0.9369; H 0.6816 0.0571 0.8504; H 0.7384 0.0161 0.9353; H 0.5515 0.7875 0.0038; H 0.7332 0.7832 0.9982; H 0.6606 0.6652 0.9607; H 0.5776 0.7237 0.8403; H 0.5793 0.8861 0.7973; H 0.4642 0.8406 0.8865; H 0.3189 0.0070 0.6284; H 0.1587 0.9489 0.6216; H 0.2806 0.8411 0.6550; H 0.3131 0.8385 0.7863; H 0.2375 0.9629 0.8408; H 0.3704 0.9983 0.7567; H 0.0782 0.1319 0.7912; H 0.0364 0.1244 0.7040; H 0.2044 0.1687 0.7059; H 0.6848 0.2414 0.0068; H 0.7453 0.2569 0.9068; H 0.7098 0.3957 0.9528; H 0.8359 0.3027 0.0874; H 0.0087 0.3536 0.0457; H 0.8652 0.4547 0.0312; H 0.8760 0.0996 0.0246; H 0.9630 0.1072 0.9274; H 0.0513 0.1448 0.9942; H 0.5595 0.4497 0.7072; H 0.4144 0.5565 0.7046; H 0.4146 0.4022 0.6772; H 0.5424 0.4735 0.8407; H 0.3842 0.4431 0.9113; H 0.3964 0.5803 0.8418; H 0.3858 0.2037 0.7779; H 0.3916 0.2194 0.8717; H 0.5399 0.2544 0.7964; H 0.6163 0.7545 0.6967; H 0.6258 0.7087 0.6068; H 0.5447 0.8573 0.6294; H 0.7008 0.9697 0.5134; H 0.7853 0.8243 0.4886; H 0.8840 0.9553 0.4961; H 0.7632 0.9466 0.7057; H 0.6866 0.0416 0.6376; H 0.8706 0.0260 0.6220; H 0.1499 0.4043 0.5270; H 0.2565 0.4236 0.5889; H 0.3316 0.4242 0.4903; H 0.4395 0.6369 0.4801; H 0.3704 0.6386 0.5790; H 0.3367 0.7701 0.5132; H 0.2827 0.6003 0.3972; H 0.1878 0.7400 0.4231; H 0.0999 0.5939 0.4332"}, "gas": {"Zr(thd)3(NO3)": {"search": "The learned potential OrbMol-v2 relaxed 40 shaken starts, with any groups turned, and no other isomer tried. DFT relaxed the shape that it has in the crystal's start, and the potential's lowest. They ended within 0.3 kJ/mol.", "ligand_atoms_at_bonding_distance": "Zr has 8 O", "dipole_D": 5.11, "structure_Å": "Zr 0.003 0.208 -0.335; O 1.764 2.372 -3.183; O -1.138 1.598 0.856; O -0.672 -0.989 1.299; O -1.579 0.980 -1.601; O -0.800 -1.533 -1.310; O 1.397 0.927 1.209; O 1.661 -1.161 -0.393; O 0.978 0.426 -2.468; O 0.942 2.143 -1.136; N 1.256 1.681 -2.314; C -1.380 0.541 2.958; C -2.175 -0.768 -3.076; C 3.265 -0.523 1.218; C -1.466 1.649 2.094; C -1.011 -0.736 2.517; C -2.185 0.570 -2.659; C -1.509 -1.771 -2.356; C 2.556 0.609 1.656; C 2.779 -1.364 0.209; C -2.359 3.047 4.046; C -3.238 3.333 1.710; C -0.895 4.058 2.273; C 0.438 -2.532 3.403; C -1.978 -2.993 2.864; C -1.375 -1.629 4.888; C -4.003 2.246 -2.466; C -3.622 1.153 -4.695; C -1.918 2.757 -3.784; C -0.129 -3.593 -3.273; C -1.882 -4.092 -1.533; C -2.566 -3.535 -3.884; C 4.530 1.183 3.190; C 2.162 1.574 3.911; C 3.171 2.971 2.070; C 3.772 -2.446 -1.789; C 2.644 -3.827 -0.003; C 4.890 -2.797 0.432; C -1.992 3.011 2.559; C -0.993 -1.956 3.441; C -2.942 1.662 -3.420; C -1.549 -3.244 -2.775; C 3.127 1.568 2.709; C 3.543 -2.602 -0.272; H -1.674 0.667 3.994; H -2.738 -1.046 -3.960; H 4.231 -0.740 1.660; H -2.715 4.056 4.308; H -1.491 2.825 4.688; H -3.165 2.337 4.288; H -3.629 4.325 1.986; H -4.034 2.589 1.875; H -2.983 3.337 0.641; H -0.596 4.030 1.216; H -0.002 3.875 2.892; H -1.275 5.064 2.511; H 0.490 -3.440 4.024; H 1.169 -1.804 3.793; H 0.724 -2.787 2.373; H -1.717 -3.238 1.825; H -3.011 -2.609 2.883; H -1.943 -3.915 3.467; H -1.325 -2.546 5.495; H -2.402 -1.237 4.963; H -0.687 -0.894 5.336; H -4.525 3.083 -2.956; H -3.530 2.614 -1.545; H -4.752 1.485 -2.193; H -4.129 1.993 -5.197; H -2.894 0.731 -5.405; H -4.384 0.388 -4.478; H -2.427 3.580 -4.310; H -1.440 3.160 -2.880; H -1.130 2.362 -4.445; H -0.080 -4.660 -3.542; H 0.614 -3.390 -2.489; H 0.136 -2.998 -4.161; H -1.850 -5.161 -1.794; H -2.892 -3.860 -1.157; H -1.162 -3.900 -0.726; H -2.322 -3.004 -4.816; H -3.588 -3.259 -3.580; H -2.560 -4.613 -4.108; H 5.258 1.176 2.363; H 4.542 0.194 3.674; H 4.875 1.919 3.932; H 2.498 2.313 4.656; H 2.132 0.585 4.399; H 1.142 1.827 3.591; H 3.870 2.994 1.219; H 3.511 3.709 2.814; H 2.178 3.264 1.702; H 4.426 -1.585 -2.001; H 2.820 -2.289 -2.315; H 4.256 -3.352 -2.187; H 3.109 -4.731 -0.429; H 1.653 -3.689 -0.457; H 2.511 -3.988 1.079; H 5.378 -3.703 0.040; H 4.769 -2.929 1.519; H 5.570 -1.949 0.255"}}}, "run_times": ["r²SCAN single point on a molecule, to choose its spin, in VASP (101 atoms): 85 s on 32 vCPUs (AMD EPYC).", "rev-vdW-DF2 relaxation of a crystal and its cell in VASP (202 atoms): 6,487 s on 32 vCPUs (AMD EPYC).", "single points on a crystal, up to r²SCAN+rVV10, in VASP (202 atoms): 904 s on 32 vCPUs (Intel Xeon).", "single points on a crystal, up to PBE0, in VASP (202 atoms): 6,338 s on 32 vCPUs (AMD EPYC).", "rev-vdW-DF2 single point on a molecule in its crystal's shape, in VASP (101 atoms): 377 s on 32 vCPUs (Intel Xeon).", "a search of a molecule's shapes, with the learned potential OrbMol-v2 (101 atoms): 542 s on 8 vCPUs (Intel Xeon).", "rev-vdW-DF2 relaxation of a molecule in VASP, 2 runs (101 atoms): 2,778 to 3,226 s each on 32 vCPUs (AMD EPYC).", "single points on a molecule, up to r²SCAN+rVV10, in VASP (101 atoms): 1,229 s on 32 vCPUs (AMD EPYC).", "single points on a molecule, up to PBE0, in VASP (101 atoms): 2,161 s on 32 vCPUs (Intel Xeon)."]}